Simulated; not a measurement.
{"formula": "Tl2V8O21", "space_group": "C2/m", "property": "Bader charges", "method": {"name": "r²SCAN, with Bader's analysis of the density", "program": "our DFT code", "known_error": "In our tests on over 100 crystals, our DFT code's and VASP's mean charges of an element differed by 0.01 e in the median, and by about 0.3 e at most, in perchlorates, where our DFT code's match a calculation with all the electrons."}, "notes": ["Sites are numbered by element in the order of the structure's list, and are given only where an element's atoms differ by 0.05 e or more.", "A Bader charge is not an oxidation state: in a salt it's usually smaller, and in an alloy it also counts how the atoms share the space.", "Our own script averages the atoms' charges, and gives any maximum of the density on a bond between two like atoms of a non-metal or metalloid to those atoms.", "The values leave out spin–orbit coupling.", "The remaining notes are on the crystal's structure and ground state.", "The gap in r²SCAN is typically 20 to 30% too narrow, by our tests."], "structure": {"cell": {"a": 15.276, "b": 3.547, "c": 14.994, "beta": 90.26}, "sites": [["Tl", "4i", 0.4738, 0, 0.6869], ["V", "4i", 0.0912, 0, 0.927], ["V", "4i", 0.1702, 0, 0.5246], ["V", "4i", 0.1915, 0, 0.732], ["V", "4i", 0.3114, 0, 0.9273], ["O", "2a", 0, 0, 0], ["O", "4i", 0.0485, 0, 0.8291], ["O", "4i", 0.0951, 0, 0.45], ["O", "4i", 0.1173, 0, 0.6267], ["O", "4i", 0.1941, 0, 0.034], ["O", "4i", 0.2153, 0, 0.8601], ["O", "4i", 0.2858, 0, 0.6882], ["O", "4i", 0.2894, 0, 0.4701], ["O", "4i", 0.3358, 0, 0.2577], ["O", "4i", 0.3816, 0, 0.0472], ["O", "4i", 0.388, 0, 0.8568]], "relaxed_in": "r²SCAN", "starting_structure": "a calculated one from the Materials Project"}, "values": {"mean_charges_e": {"Tl": 0.89, "V": 2.31, "O": -0.97}, "charges_of_unlike_sites_e": {"O1": -0.97, "O2": -0.82, "O3": -0.83, "O4": -1.02, "O5": -1.16, "O6": -1.07, "O7": -0.78, "O8": -1.12, "O9": -1.02, "O10": -1.07, "O11": -0.75}, "mean_basin_volumes_Å3": {"Tl": 27.5, "V": 6.7, "O": 14.1}}, "ground_state": {"method": "r²SCAN", "program": "our DFT code", "energy_above_hull_meV_per_atom": 9, "magnetic_order": "none"}, "run_times": {"this_property": ["Our DFT code, r²SCAN single point with Bader charges (31 atoms, 96 k-points): 31 s on 16 vCPUs (AMD EPYC)."]}}